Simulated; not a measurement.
{"formula": "GdFe3(BO3)4", "space_group": "R32", "property": "relaxed structure and ground state", "method": {"name": "revPBE+D3", "program": "dft", "in_general": "The crystal is relaxed with density functional theory in a plane-wave PAW code, using revPBE+D3, with spin. That is revPBE, a GGA functional, with the D3(BJ) correction for dispersion forces. DFT starts from a learned potential's guess (PET-MAD or PET-OMat) where that lies near the starting structure, and from the starting structure too where the guess goes far. A few collinear magnetic orders are tried wherever a moment survives, and the relaxation keeps the starting symmetry unless such an order lowers it. All this is at 0 K, for perfectly ordered crystals, without zero-point energy, spin–orbit coupling or a Hubbard U."}, "caution": "Some of these results are doubtful; see the notes after them.", "structure": {"cell": {"a": 9.634, "c": 7.621}, "sites": [["Gd", "3a", 0, 0, 0], ["Fe", "9d", 0.5478, 0, 0], ["B", "3b", 0, 0, 0.5], ["B", "9e", 0.4494, 0, 0.5], ["O", "9e", 0.5928, 0, 0.5], ["O", "9e", 0.8562, 0, 0.5], ["O", "18f", 0.0234, 0.2107, 0.1823]], "relaxed_in": "revPBE+D3", "starting_structure": "a measured one from the Crystallography Open Database", "before_relaxation": {"space_group": "R32", "cell": {"a": 9.52, "c": 7.544}, "sites": [["Gd", "3a", 0, 0, 0], ["Fe", "9d", 0.5499, 0, 0], ["B", "3b", 0, 0, 0.5], ["B", "9e", 0.4474, 0, 0.5], ["O", "9e", 0.5913, 0, 0.5], ["O", "9e", 0.8558, 0, 0.5], ["O", "18f", 0.0254, 0.2125, 0.1824]]}}, "values": {"volume_Å3_per_atom": 10.21, "density_g_per_cm3": 4.55, "formation_energy_eV_per_atom": -2.02, "band_gap_eV": 1.09, "least_direct_gap_eV": 1.13, "magnetic_order": "antiferromagnetic", "net_spin_moment_μB_per_formula_unit": 0.0, "largest_atomic_spin_moment_μB": 6.82}, "measured": ["Measured at 297 K: a = 9.520 Å and c = 7.544 Å (Klimin et al., Acta Crystallographica B, 2005; COD 2100206). The relaxed volume is 3.5% larger. In the measured cell, the relaxed fractional coordinates put every atom within 0.02 Å of its measured place."], "notes_on_the_results": {"notes": ["Relaxed GdFe₃(BO₃)₄: space group R32, 20 atoms in the primitive cell, 10.21 Å³ per atom, 4.55 g/cm³", "Neighbours: Gd has 6 O at 2.38 Å [distorted GdO₆ trigonal prism; 6 more O at 3.19 Å]. Fe has 6 O (2 at 1.98, 2 at 2.04 and 2 at 2.06 Å) [FeO₆ octahedron, angles 76 to 102°]. B1 and B2 have 3 O at 1.38 to 1.39 Å. O1 and O2 have 1 B at 1.38 to 1.39 Å and 2 Fe at 2.04 to 2.06 Å. O3 has 1 B at 1.38 Å, 1 Fe at 1.98 Å (B–O–Fe 131°) and 1 Gd at 2.38 Å. The shortest Fe–Fe distance is 3.22 Å and Gd–Fe 3.79 Å.", "Formation energy: −2.020 eV per atom, from hcp Gd (space group P6_3/mmc, antiferromagnetic in revPBE+D3, unlike the real metal), ferromagnetic bcc Fe (space group Im-3m), α-rhombohedral B (space group R-3m) and O₂ molecules.", "D3's coefficients for Fe aren't steady in this crystal. As its lengths go from 85% to 102%, their change moves D3's energy by 51 meV per atom, by the program s-dftd3. In our tests of HSE06+D3, crystals in which it moved by over 8 meV per atom typically came out 2% larger in volume than in r²SCAN+rVV10, and others 3% smaller. So this cell and its energy may be false.", "Magnetism: antiferromagnetic, with no net moment. Fe spins are opposed in all of the Fe–Fe pairs at 3.22 Å and in all at 4.39 Å. Gd spins are opposed in all of the Gd–Gd pairs at 6.12 Å and in none at 7.53 Å. The spins form alternating (001) layers, 2.5 Å apart. The moments within atomic spheres, whose radii are about 0.4 of each atom's shortest bond and so grow with it, are Gd ±6.82, Fe ±3.79, O3 ±0.08 μB.", "This is the lowest state found from ten collinear starts. On the structure relaxed from parallel spins, rougher runs with fewer k-points give the states these energies in meV per Gd or Fe atom, by the share of pairs that are opposed: this order (all of Fe–Fe at 3.21 Å, all at 4.41 Å and all of Fe–Gd at 3.80 Å), −60; all of Fe–Fe at 3.21 Å, all at 4.41 Å and none of Fe–Gd at 3.80 Å, −57; all of Fe–Fe at 3.21 Å, 1/3 at 4.41 Å and 2/3 of Fe–Gd at 3.80 Å, −55; Fe opposed to Gd (none of Fe–Fe at 3.21 Å, none at 4.41 Å and all of Fe–Gd at 3.80 Å), −4.1; parallel, 0. With each relaxed and with the full k-points, this state lies 61 meV per Gd or Fe atom below parallel spins. The list leaves out further states, from −46 up.", "Band gap (revPBE+D3): 1.09 eV, indirect. The least direct gap is 1.13 eV. That is in the zone of the magnetic cell, which is twice as large as the crystal's primitive cell and folds its bands."], "on_the_method": {"caveats": ["D3's coefficients for Fe aren't steady in this crystal. As its lengths go from 85% to 102%, their change moves D3's energy by 51 meV per atom, by the program s-dftd3. In our tests of HSE06+D3, crystals in which it moved by over 8 meV per atom typically came out 2% larger in volume than in r²SCAN+rVV10, and others 3% smaller. So this cell and its energy may be false.", "D3's coefficients change steeply with this crystal's size, which may have given it a false cell, energy, modulus or magnetic order."]}}, "run_times": {"this_calculation": ["revPBE+D3 single point, 8 runs (spin-polarised): from 11 s (20 atoms, 4×4×4 k-mesh, light settings) to 27 s (20 atoms, 6×6×6 k-mesh) on 4 vCPUs (AMD EPYC), summing to 2.1 min.", "revPBE+D3 single point, 5 runs (40 atoms, spin-polarised): from 9 s (32 k-points, light settings) to 23 s (108 k-points) on 16 vCPUs (AMD EPYC), summing to 62 s.", "revPBE+D3 relaxation, 2 runs (spin-polarised): 13 s (20 atoms, 100 k-points, 7 steps) and 13 s (40 atoms, 3×3×3 k-mesh, 6 steps) on 16 vCPUs (AMD EPYC).", "revPBE+D3 single point with band energies, 2 runs (40 atoms, 108 k-points, spin-polarised): 37 s (bands at 43 k-points) and 58 s (bands at 37 k-points) on 16 vCPUs (AMD EPYC).", "s-dftd3, D3 dispersion energies at several volumes (20 atoms): 1 s on 4 vCPUs (AMD EPYC).", "Together these used 57 vCPU-minutes."]}}